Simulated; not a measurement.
{"formula": "Ca8Mg2Au", "space_group": "C2/m", "property": "Bader charges", "method": {"name": "r²SCAN, with Bader's analysis of the density", "program": "our DFT code", "known_error": "In our tests on over 100 crystals, our DFT code's and VASP's mean charges of an element differed by 0.01 e in the median, and by about 0.3 e at most, in perchlorates, where our DFT code's match a calculation with all the electrons."}, "notes": ["Sites are numbered by element in the order of the structure's list, and are given only where an element's atoms differ by 0.05 e or more.", "A Bader charge is not an oxidation state: in a salt it's usually smaller, and in an alloy it also counts how the atoms share the space.", "Our own script averages the atoms' charges, and gives any maximum of the density on a bond between two like atoms of a non-metal or metalloid to those atoms.", "Electrons between the atoms, as in an electride, count as an atom's unless the density has a maximum there.", "The values leave out spin–orbit coupling."], "values": {"mean_charges_e": {"Ca": 1.11, "Mg": -2.78, "Au": -3.36}, "charges_of_unlike_sites_e": {"Ca1": 1.09, "Ca2": 1.13, "Ca3": 1.09, "Ca4": 1.15}, "mean_basin_volumes_Å3": {"Ca": 21.1, "Mg": 74.0, "Au": 66.8}}, "structure": {"cell": {"a": 19.369, "b": 5.733, "c": 7.315, "beta": 109.35}, "sites": [["Ca", "4i", 0.0929, 0, 0.4212], ["Ca", "4i", 0.145, 0, 0.9555], ["Ca", "4i", 0.2936, 0, 0.7135], ["Ca", "4i", 0.4836, 0, 0.2158], ["Mg", "4i", 0.3191, 0, 0.2801], ["Au", "2a", 0, 0, 0]], "relaxed_in": "r²SCAN", "starting_structure": "a calculated one from the Alexandria database"}, "ground_state": {"method": "r²SCAN", "program": "our DFT code", "energy_above_hull_meV_per_atom": 52, "magnetic_order": "none"}, "run_times": {"this_property": ["Our DFT code, r²SCAN single point with Bader charges (11 atoms, 243 k-points): 14 s on 16 vCPUs (AMD EPYC)."]}}